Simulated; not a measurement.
{"formula": "Zr2Ni3AgAl2", "space_group": "P3m1", "property": "Bader charges", "method": {"name": "r²SCAN, with Bader's analysis of the density", "program": "our DFT code", "known_error": "In our tests on over 100 crystals, our DFT code's and VASP's mean charges of an element differed by 0.01 e in the median, and by about 0.3 e at most, in perchlorates, where our DFT code's match a calculation with all the electrons."}, "notes": ["Sites are numbered by element in the order of the structure's list, and are given only where an element's atoms differ by 0.05 e or more.", "A Bader charge is not an oxidation state: in a salt it's usually smaller, and in an alloy it also counts how the atoms share the space.", "Our own script averages the atoms' charges, and gives any maximum of the density on a bond between two like atoms of a non-metal or metalloid to those atoms.", "Electrons between the atoms, as in an electride, count as an atom's unless the density has a maximum there."], "values": {"mean_charges_e": {"Zr": 1.63, "Ni": -1.63, "Ag": -1.27, "Al": 1.44}, "charges_of_unlike_sites_e": {"Ni1": -1.61, "Ni2": -1.69, "Ni3": -1.58}, "mean_basin_volumes_Å3": {"Zr": 14.0, "Ni": 18.7, "Ag": 21.9, "Al": 9.0}}, "structure": {"cell": {"a": 4.163, "c": 8.25}, "sites": [["Zr", "1a", 0, 0, 0], ["Zr", "1b", "1/3", "2/3", 0.4668], ["Ni", "1a", 0, 0, 0.3116], ["Ni", "1a", 0, 0, 0.6418], ["Ni", "1b", "1/3", "2/3", 0.1481], ["Ag", "1b", "1/3", "2/3", 0.8159], ["Al", "1c", "2/3", "1/3", 0.2345], ["Al", "1c", "2/3", "1/3", 0.689]], "relaxed_in": "r²SCAN", "starting_structure": "a calculated one from the Open Quantum Materials Database"}, "ground_state": {"method": "r²SCAN", "program": "our DFT code", "energy_above_hull_meV_per_atom": 72, "magnetic_order": "none"}, "run_times": {"this_property": ["Our DFT code, r²SCAN single point with Bader charges (8 atoms, 882 k-points): 46 s on 4 vCPUs (AMD EPYC)."]}}